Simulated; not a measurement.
{"formula": "CoTe2O5", "space_group": "Pnma", "property": "magnetic ground state among collinear orders", "method": {"name": "r²SCAN+U (U = 2.3 eV on Co)", "program": "dft", "known_error": "On oxides and halides with a U in our tests, it told rightly whether a magnet has a net moment or is an antiferromagnet in 158 of 184, missed measured ordered moments by 0.3 μB on average, and gave an order to 10 of 11 that really have none. Its competing phases and elements may have used any of our builds. Put on one zero, their energies agreed within 0.13 meV per atom in nine of ten, but about one magnetic run in fifty ended in another state."}, "notes": ["The moments are spins alone, and a site's is that within a sphere whose radius is about 0.4 of its atom's shortest bond.", "A label such as O1 counts that element's sites, in the structure's order.", "The values with spin–orbit coupling rest on a further run, with no atom moved and the spins started along c. All the others leave it out.", "In our tests on oxides, the gap in r²SCAN with a U missed measured ones by 0.5 eV on average, and was about as often too wide as too narrow."], "caution": "Some of these results are doubtful; see the notes after them.", "values": {"magnetic_order": "antiferromagnetic", "kind_of_order_is_decided_in_this_method": true, "net_moment_μB_per_formula_unit": 0.0, "site_moments_μB": {"Co": [2.6, -2.6], "O1": [0.04, -0.04], "O2": [0.07, -0.07], "O4": [0.05, -0.05]}, "with_spin_orbit": {"sizes_of_spin_moments_μB": {"Co": 2.6}}, "without_it_on_the_same_k_points": {"sizes_of_spin_moments_μB": {"Co": 2.6}}, "list_of_orders": [{"order": "the ground state's order (spins opposed in none of the Co–Co pairs at 2.97 Å, none at 3.16 Å and all at 6.01 Å)", "energy_meV_per_magnetic_atom": -3.8}, {"order": "spins opposed in none of the Co–Co pairs at 2.97 Å, all at 3.16 Å and all at 6.01 Å", "energy_meV_per_magnetic_atom": -2.8}, {"order": "spins opposed in none of the Co–Co pairs at 2.97 Å, all at 3.16 Å and half at 6.01 Å", "energy_meV_per_magnetic_atom": -2.7}, {"order": "spins opposed in none of the Co–Co pairs at 2.97 Å, all at 3.16 Å and none at 6.01 Å", "energy_meV_per_magnetic_atom": -2.6}, {"order": "spins opposed in all of the Co–Co pairs at 2.97 Å, all at 3.16 Å and none at 6.01 Å", "energy_meV_per_magnetic_atom": -0.2}, {"order": "parallel spins", "energy_meV_per_magnetic_atom": 0}]}, "structure": {"cell": {"a": 8.949, "b": 12.222, "c": 8.626}, "sites": [["Co", "8d", 0.012, 0.1206, 0.0172], ["Te", "4c", 0.1034, 0.25, 0.7024], ["Te", "4c", 0.3282, 0.25, 0.1833], ["Te", "8d", 0.1496, 0.5131, 0.3394], ["O", "4c", 0.1179, 0.25, 0.1605], ["O", "4c", 0.4723, 0.25, 0.6261], ["O", "8d", 0.0142, 0.6325, 0.3985], ["O", "8d", 0.1197, 0.5113, 0.1234], ["O", "8d", 0.16, 0.6308, 0.8224], ["O", "8d", 0.1865, 0.1081, 0.8513]], "relaxed_in": "r²SCAN+U (U = 2.3 eV on Co)", "starting_structure": "a calculated one from the Materials Project"}, "ground_state": {"method": "r²SCAN+U", "program": "dft", "energy_above_hull_meV_per_atom": 14}, "notes_on_the_results": {"notes": ["By their coarse meshes of k-points, the list's energies can be several meV off.", "Spins are parallel out to 3.16 Å, and opposed in all of the Co–Co pairs at 6.01 Å and in none at 6.12 Å. The spins form alternating (100) layers, 4.5 Å apart.", "This is the lowest state found from 34 collinear starts. The list's distances and energies, per Co, are from rougher runs with fewer k-points, on the structure relaxed from parallel spins. With the full k-points, and relaxed only where that promised a gain, this state lies 3.8 meV per Co below parallel spins. Relaxing this order promised next to no gain, so its structure is the one to which the parallel start relaxed. The list leaves out further states, from −2.3 up.", "The electrons with a U may settle in several states, and this is the lowest that a search found in this cell."]}}